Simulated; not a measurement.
{"formula": "BaSrAl", "space_group": "I4mm", "property": "electric field gradients and quadrupole couplings", "method": {"name": "r²SCAN", "program": "dft", "known_error": "These runs use the DFT code's usual PAW data, as the ground state did."}, "notes": ["The gradients are for atoms at rest. Vzz is the tensor's principal value of largest size. A coupling is the size of eQVzz/h, for the isotope's tabulated quadrupole moment Q (Stone, IAEA, INDC(NDS)-0833, 2021)."], "caution": "Some of these results are doubtful; see the notes after them.", "values": {"sites": {"Ba": {"Vzz_1e21_V_per_m2": -1.17, "asymmetry": 0.0, "isotope": "137Ba", "quadrupole_coupling_size_MHz": 6.67, "highest_NQR_line_MHz": 3.33}, "Sr": {"Vzz_1e21_V_per_m2": 3.17, "asymmetry": 0.0, "isotope": "87Sr", "quadrupole_coupling_size_MHz": 23.4, "highest_NQR_line_MHz": 3.89}, "Al": {"Vzz_1e21_V_per_m2": -0.87, "asymmetry": 0.0, "Vzz_axis": "along c", "isotope": "27Al", "quadrupole_coupling_size_MHz": 3.07, "highest_NQR_line_MHz": 0.92}}}, "structure": {"cell": {"a": 4.112, "c": 15.002}, "sites": [["Ba", "2a", 0, 0, 0], ["Sr", "2a", 0, 0, 0.256], ["Al", "2a", 0, 0, 0.6383]], "relaxed_in": "r²SCAN", "starting_structure": "a calculated one from the Alexandria database"}, "ground_state": {"method": "r²SCAN", "program": "dft", "energy_above_hull_meV_per_atom": null, "magnetic_order": "ferromagnetic", "kind_of_order_is_decided_in_this_method": false}, "notes_on_the_results": {"notes": ["By Löwdin's projections in the DFT code, Al's p orbital along the axis of Vzz holds 0.85 electrons, and the two across it 0.68 each on average. These counts move charge from anions to cations, so they compare only between sites with like neighbours, and to about 0.03 electron. In our tests an imbalance of under 0.2 electron followed the gradient poorly.", "At Ba and Sr, a coarser mesh of k-points may change the gradient by up to a quarter, or by 0.04 × 10²¹ V/m² where it is small.", "The remaining notes are on the crystal's structure and ground state.", "The magnetic order is undecided, since no order with opposed spins was tried. DFT often gives a metal weak moments that the real one lacks, so this one's may not be real.", "We don't give the energy above the hull, which is in doubt."]}, "run_times": {"this_property": ["r²SCAN single point with electric field gradients (3 atoms, 8,000 k-points, spin-polarised): 7.0 min on 4 vCPUs (Intel Xeon).", "r²SCAN single point with electric field gradients on a coarser k-mesh as a check (3 atoms, 3,087 k-points, spin-polarised): 91 s on 4 vCPUs (Intel Xeon).", "r²SCAN single point, 2 runs (3 atoms, 1,728 k-points, spin-polarised): 3.2 to 3.3 min each on 4 vCPUs (Intel Xeon).", "Together these used 60 vCPU-minutes."]}}